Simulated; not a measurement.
{"formula": "Cs3TcF7", "space_group": "P4/mbm", "property": "refractive index and optical absorption", "method": {"name": "r²SCAN by independent particles, moved to HSE06's gap, without excitons, local fields, phonons or spin–orbit coupling", "program": "dft", "known_error": "We have no test on magnets, and in our tests on 54 other crystals with direct gaps over 1.2 eV, it missed the refractive index measured below the gap by 3% on average."}, "notes": ["In a magnet one shift for all transitions is crude, and those within an ion's own shell, which colour many such crystals, are missing.", "The onsets share the error of HSE06's gap. In our one test on a magnet of a 4d or 5d metal HSE06's gap was about 2 eV wider than the measured one, and in 44 magnetic insulators of 3d metals it missed by 0.7 eV on average.", "The remaining notes are on the crystal's structure and ground state.", "r²SCAN can choose the wrong magnetic order, or give one to a crystal that really has none."], "caution": "Some of these results are doubtful; see the notes after them.", "values": {"refractive_index_at_long_wavelengths": 1.55, "electronic_permittivity": 2.4, "refractive_index_at_589_nm": 1.56, "refractive_index_at_589_nm_by_polarisation": {"across c": 1.56, "along c": 1.57}, "birefringence_at_long_wavelengths": 0.006, "birefringence_at_589_nm": 0.006, "abbe_number": 65, "onset_of_direct_absorption_at_1_per_μm_eV": 5.87, "onset_above_band_gap_eV": 1.39, "onset_of_direct_absorption_at_10_per_μm_eV": 7.41, "direct_absorption_at_589_nm_per_μm": 0, "efficiency_of_an_ideal_solar_cell_0.5_μm_thick_by_direct_absorption_percent": 0.0}, "structure": {"cell": {"a": 8.466, "c": 6.357}, "sites": [["Cs", "2a", 0, 0, 0], ["Cs", "4h", 0.1901, 0.6901, 0.5], ["Tc", "2d", 0, 0.5, 0], ["F", "2b", 0, 0, 0.5], ["F", "4g", 0.1621, 0.6621, 0], ["F", "8k", 0.3873, 0.8873, 0.2196]], "relaxed_in": "r²SCAN", "starting_structure": "a calculated one from the Alexandria database"}, "ground_state": {"method": "r²SCAN", "program": "dft", "energy_above_hull_meV_per_atom": 0, "magnetic_order": "ferromagnetic", "kind_of_order_is_decided_in_this_method": false}, "notes_on_the_results": {"notes": ["Every transition is moved up by 1.43 eV, which makes the least direct gap 4.95 eV, as in HSE06. The band gap in HSE06 is 4.48 eV, and without a phonon or the flip of a spin nothing is absorbed between the two.", "The transition across r²SCAN's least direct gap, at Γ, is forbidden or nearly so: its Kane energy 2|p|²/m is under 0.01 eV. The first transition at that point whose mean Kane energy is 1 eV or more lies 2.43 eV higher.", "Direct absorption that is under 1 per μm, but can still matter in a thick piece, begins at the least direct gap of 4.95 eV.", "Some polarisation reaches 1 per μm at 5.86 eV, but from 6.00 to 7.12 eV none does, and only at 7.20 eV do they all. By axis, it is first reached at 5.86 eV across c and 7.20 eV along c. In between, the strongest absorption falls back to 0.00 per μm, at 6.22 eV.", "Up to 12 eV, the mean ε₂, smoothed by 0.1 eV, has 5 peaks, of which the lowest in energy and the most prominent are 3.0 at 7.7 eV, 2.1 at 9.2 eV, 4.3 at 10.0 eV and 3.1 at 10.8 eV.", "A weaker band lies below the main absorption, and the onset at 1 per μm may be either's.", "The remaining notes are on the crystal's structure and ground state.", "The magnetic order is undecided, since the lowest states are too close to rank with confidence.", "The gap depends on the order: in r²SCAN and on the same k-points, another state, with opposed spins and no net moment, has a gap that is 0.07 eV wider.", "Without a U, the gap in r²SCAN of a compound with moments on an open d shell can be several times too narrow."]}, "run_times": {"this_property": ["HSE06 single point with band energies (22 atoms, 16 k-points, bands at 3 k-points, spin-polarised): 64 s on 16 vCPUs (Intel Xeon).", "r²SCAN single point with independent-particle optics (22 atoms, 150 k-points, 191 bands, k·p interpolation between the k-points, spin-polarised): 1.8 min on 16 vCPUs (Intel Xeon).", "r²SCAN single point with independent-particle optics (22 atoms, 150 k-points, 1 k-point for the optics, 56 empty bands, spin-polarised): 62 s on 16 vCPUs (Intel Xeon).", "Together these used 63 vCPU-minutes."]}}